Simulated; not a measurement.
{"formula": "CuMg3O4", "space_group": "Pm-3m", "property": "surface energy and work function", "of": {"face": "(1 1 0)", "terminations": ["CuMgO2, with Mg2O2 at 1.49 Å beneath it as cut", "Mg2O2, with CuMgO2 at 1.49 Å beneath it as cut"]}, "method": {"name": "r²SCAN on a slab", "program": "dft", "known_error": "In our r²SCAN tests on four faces of Fe and Ni, work functions were 0.25 to 1.0 eV too low, and Fe's mean surface energy matched measurement; other magnets' are untested."}, "notes": ["The slab was started in the crystal's magnetic order, and no other was tried at the face.", "The surface stress is rough: in our test on one face of a metal, it went from 0.8 to 1.9 N/m with the mesh and the thickness.", "The moments are sizes, for each element's outermost atoms, however deep those lie. Each is within a sphere whose radius is about 0.4 of its atom's shortest bond, so a change in that bond at the face changes the value by that alone.", "The cut breaks 24.1 Mg–O (2.10 Å) and 8.0 Cu–O (2.10 Å) bonds per nm², for the two new faces together.", "The slab's two sides differ, so its energy and stress are their means, and any pair of numbers is in the order of the terminations.", "The slab is bare and stoichiometric. A learned potential (PET-OMat) chose its cut and starting positions, from which r²SCAN relaxed it, with its middle held. A reconstruction may have been missed, and no other thickness was tried.", "The remaining notes are on the crystal's structure and ground state.", "Without a U, r²SCAN can turn an insulating oxide or halide with moments into a metal.", "r²SCAN can give a metal moments that are too large, or that the real one lacks, and can choose the wrong order."], "caution": "The crystal's structure or ground state is in some doubt; see the notes after the results.", "structure": {"cell": {"a": 4.199}, "sites": [["Cu", "1a", 0, 0, 0], ["Mg", "3c", 0, 0.5, 0.5], ["O", "1b", 0.5, 0.5, 0.5], ["O", "3d", 0.5, 0, 0]], "relaxed_in": "r²SCAN", "starting_structure": "a calculated one from the Materials Project", "slab": {"atoms": 64, "thickness_A": 11.9, "surface_cell": {"a": 5.95, "b": 8.37, "gamma": 90.0}}}, "values": {"mean_surface_energy_J_per_m2": 2.24, "work_function_eV": [5.11, 3.29], "mean_tensile_surface_stress_averaged_over_directions_N_per_m": 1.8, "outer_atoms_move_out_from_slab_middle_A": [{"Cu": -0.06, "Mg": -0.09, "O": -0.07}, {"Mg": -0.13, "O": -0.02}], "moment_within_spheres_of_topmost_atoms_μB": [{"Cu": 0.36}, {"Cu": 0.51}], "their_moment_within_spheres_in_the_crystal_μB": [{"Cu": 0.39}, {"Cu": 0.39}]}, "ground_state": {"method": "r²SCAN", "program": "dft", "energy_above_hull_meV_per_atom": 30, "magnetic_order": "antiferromagnetic"}, "notes_on_the_results": {"notes": ["The remaining notes are on the crystal's structure and ground state.", "In its magnetic order, a distortion strains the crystal by up to 0.3%, which is averaged out in the structure that is given."]}, "run_times": {"this_property": ["The learned potential PET-OMat, first guess at the structure, which DFT may not use (16 atoms): 11 s on 4 vCPUs (Intel Xeon).", "The learned potential PET-OMat, screening and relaxations of candidate slabs, 4 runs: from 40 s (at most 96 atoms, 1 face) to 78 s (at most 153 atoms, 1 face) on 16 vCPUs (AMD EPYC), summing to 4.3 min.", "r²SCAN relaxation in a fixed cell (32 atoms, 81 k-points, spin-polarised, cell with vacuum, 4 steps): 1.7 min on 4 vCPUs (Intel Xeon 6975P-C).", "r²SCAN relaxation in a fixed cell, 3 runs (spin-polarised, cell with vacuum, 5 steps): from 62 s (64 atoms, 35 k-points) to 3.0 min (48 atoms, 36 k-points) on 16 vCPUs (AMD EPYC), summing to 6.5 min.", "r²SCAN single point, 2 runs (spin-polarised): 51 s (16 atoms, 1,352 k-points) and 4.8 min (32 atoms, 169 k-points, cell with vacuum) on 4 vCPUs (Intel Xeon).", "r²SCAN single point, 5 runs (spin-polarised): from 44 s (16 atoms, 1,404 k-points) to 3.5 min (48 atoms, 78 k-points, cell with vacuum) on 16 vCPUs (AMD EPYC), summing to 10 min.", "Together these used 6.1 vCPU-hours.", "These runs were for 4 cuts of its faces together."]}}